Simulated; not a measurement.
{"formula": "Mg2In3CrS8", "space_group": "R-3m", "property": "electronic permittivity and Born charges", "method": {"name": "HSE06 perturbation theory, with the ions held, on the structure from r²SCAN, in its magnetic order", "program": "dft", "known_error": "In our tests of HSE06 on 15 magnetic insulators, beside four in which it gave no value or didn't finish, the electronic permittivity was typically 6% from the measured one, and no crystal's mean error was much over 10%, except in two compounds of Eu, whose values were 20 and 51% too high."}, "notes": ["The indices and the reflectance, at normal incidence, hold well below the gap and above the vibrations, and the polarisability is by Clausius and Mossotti's relation. A single permittivity is a mean over directions, and the single index and the reflectance follow from the mean electronic permittivity. The principal indices are listed lowest first, and the birefringence is their spread.", "Tensors have x along a and y in the plane of a and b, and a Born tensor is that of the atom at its site's listed position, with a row for each direction of the field. An element's sites are numbered in the structure's order.", "The structure's stability wasn't tested in HSE06.", "The remaining notes are on the crystal's structure and ground state.", "r²SCAN can choose the wrong magnetic order, or give one to a crystal that really has none."], "caution": "Some of these results are doubtful; see the notes after them.", "structure": {"cell": {"a": 7.549, "c": 18.365}, "sites": [["Mg", "6c", 0, 0, 0.3749], ["In", "9d", 0.5, 0, 0.5], ["Cr", "3a", 0, 0, 0], ["S", "6c", 0, 0, 0.2427], ["S", "18h", 0.1518, 0.8482, 0.08]], "relaxed_in": "r²SCAN", "starting_structure": "a calculated one from the Materials Project"}, "values": {"electronic_permittivity": 5.75, "refractive_index": 2.4, "principal_refractive_indices": [2.374, 2.374, 2.448], "birefringence": 0.074, "reflectance_below_the_gap": 0.169, "electronic_polarisability_Å3_per_formula_unit": 44.2, "electronic_permittivity_tensor": [[5.63, 0, 0], [0, 5.63, 0], [0, 0, 5.99]], "born_charges_e": [{"site": "Mg", "mean": 2.35, "tensor": [[2.46, 0, 0], [0, 2.46, 0], [0, 0, 2.11]]}, {"site": "In", "mean": 3.36, "tensor": [[2.34, 0, 0], [0, 4.38, -0.71], [0, -0.74, 3.35]]}, {"site": "Cr", "mean": 2.13, "tensor": [[1.74, 0, 0], [0, 1.74, 0], [0, 0, 2.92]]}, {"site": "S1", "mean": -2.23, "tensor": [[-2.08, 0, 0], [0, -2.08, 0], [0, 0, -2.55]]}, {"site": "S2", "mean": -2.07, "tensor": [[-2.22, 0.22, -0.08], [0.22, -1.97, 0.05], [-0.11, 0.07, -2.02]]}]}, "ground_state": {"method": "r²SCAN", "program": "dft", "energy_above_hull_meV_per_atom": 18, "magnetic_order": "antiferromagnetic"}, "notes_on_the_results": {"notes": ["Those differ slightly, which adds to the error of any difference between the runs, and can by itself fail a check.", "The field's k-mesh was a little too coarse. So HSE06's response is corrected by half of the change that PBEsol+U shows from that mesh to a converged one, since HSE06's electronic permittivity changed by about that share in our tests. Uncorrected, the mean electronic permittivity is 5.72.", "The remaining notes are on the crystal's structure and ground state.", "Without a U, the gap in r²SCAN of a compound with moments on an open d shell can be several times too narrow."]}, "run_times": {"this_property": ["HSE06 single point (28 atoms, 16 k-points, spin-polarised): 50 s on 16 vCPUs (AMD EPYC).", "HSE06 DFPT permittivity and Born charges with their ground state (28 atoms, 16 k-points, spin-polarised): 47 min on 32 vCPUs (Intel Xeon).", "PBEsol+U single point (28 atoms, 25 k-points, spin-polarised): 13 s on 4 vCPUs (AMD EPYC 9R45).", "PBEsol+U single point (28 atoms, 64 k-points, spin-polarised): 11 s on 16 vCPUs (Intel Xeon).", "PBEsol+U single point with band energies, 2 runs (28 atoms, 64 k-points, spin-polarised): 14 s (bands at 24 k-points) and 17 s (bands at 26 k-points) on 16 vCPUs (AMD EPYC).", "PBEsol+U DFPT permittivity and Born charges with their ground state (28 atoms, 16 k-points, spin-polarised): 2.8 min on 16 vCPUs (Intel Xeon).", "PBEsol+U DFPT permittivity and Born charges with their ground state (28 atoms, 32 k-points, further k-points of its own for the field's response, spin-polarised): 55 s on 16 vCPUs (AMD EPYC).", "Together these used 26 vCPU-hours."]}}